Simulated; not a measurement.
{"formula": "La2Ni4Ge3Sb", "space_group": "P-4m2", "property": "orbital make-up of the electronic states", "method": {"name": "r²SCAN, with Löwdin's projections of the states", "program": "our DFT code", "known_error": "In our tests on 61 crystals, our DFT code and VASP agreed within 0.05 eV on a centre and 1 point on a share nine times in ten, but another choice of orbitals often changes a share by 10 to 60% of itself, and typically moves a centre by 0.1 eV, or by 0.3 for an early metal's d and 0.7 for a metal's p."}, "notes": ["Our DFT code projects the states on free atoms' orbitals, made orthogonal by Löwdin's method, and our own script averages over energy, so counts and shares are approximate.", "A shell's centre is the mean energy of the middle 80% of its filled states, over all its element's atoms, and its marks are the means around their 10% and 90% points. Its count includes its share of the bonds, so a formally empty shell has one too.", "Energies are from the Fermi level, and states are counted down to −12 eV, or −17 for La 5d, Ge 4s, Ge 4p, Sb 5s and Sb 5p. A shell may have gaps between its marks, so its centre is a mean and needn't be a level. Weight in a distant band can pull a mark far out, and the centre too.", "Densities of states are of both spins, and are converged to about 5%, except beside narrow peaks and in dips. Those at the Fermi level are averaged over about 0.1 eV, so beside a steep edge they take in its tail.", "The rest of the states lies in shells that aren't named, such as most elements' outer s, or in no orbital, as between the atoms. Most metals' empty p shells aren't projected on, so their neighbours' counts and shares take in part of that weight.", "The d shell of La is wide enough to take in part of the neighbours' states, so its weight in the filled states and at the Fermi level can be too high.", "The f shell of La is empty in the free atom, so its count is mixed in from other states, and its weight in the filled states and at the Fermi level depends much on the projection.", "These states are calculated without spin–orbit coupling, which would split Sb 5p."], "values": {"filled_shells": {"La 5d": {"electrons_per_atom": 2.3, "centre_eV": -2.83, "lower_mark_eV": -8.3, "upper_mark_eV": -0.3}, "La 4f": {"electrons_per_atom": 0.2, "centre_eV": -1.85, "lower_mark_eV": -5.1, "upper_mark_eV": -0.3}, "Ni 3d": {"electrons_per_atom": 8.9, "centre_eV": -1.96, "lower_mark_eV": -3.3, "upper_mark_eV": -0.9}, "Ge 4s": {"electrons_per_atom": 1.4, "centre_eV": -8.8, "lower_mark_eV": -10.3, "upper_mark_eV": -4.5}, "Ge 4p": {"electrons_per_atom": 3.0, "centre_eV": -3.13, "lower_mark_eV": -6.0, "upper_mark_eV": -0.7}, "Sb 5s": {"electrons_per_atom": 1.5, "centre_eV": -10.24, "lower_mark_eV": -12.0, "upper_mark_eV": -4.7}, "Sb 5p": {"electrons_per_atom": 3.4, "centre_eV": -4.11, "lower_mark_eV": -7.8, "upper_mark_eV": -1.1}}, "states_at_the_fermi_level_per_eV_per_atom": 0.59, "mean_states_per_eV_per_atom_in_ranges_from_the_fermi_level": {"−1.5 to 0 eV": 0.89, "−0.3 to 0 eV": 0.69, "0 to 0.3 eV": 0.57, "0 to 1.5 eV": 0.4}, "shares_at_the_fermi_level_percent": {"Ni 3d": 41, "La 5d": 23, "Ge 4p": 20, "Sb 5p": 4, "La 4f": 3, "Ge 4s": 2, "Sb 5s": 1, "the rest": 6}, "states_at_the_fermi_level_per_eV_per_atom_of_its_element": {"La 5d": 0.67, "La 4f": 0.093, "Ni 3d": 0.6, "Ge 4s": 0.046, "Ge 4p": 0.4, "Sb 5s": 0.047, "Sb 5p": 0.21}}, "structure": {"cell": {"a": 4.271, "c": 9.798}, "sites": [["La", "2g", 0, 0.5, 0.2377], ["Ni", "1a", 0, 0, 0], ["Ni", "1b", 0.5, 0.5, 0], ["Ni", "2g", 0, 0.5, 0.6319], ["Ge", "1c", 0.5, 0.5, 0.5], ["Ge", "2g", 0, 0.5, 0.8799], ["Sb", "1d", 0, 0, 0.5]], "relaxed_in": "r²SCAN", "starting_structure": "a calculated one from the Alexandria database"}, "ground_state": {"method": "r²SCAN", "program": "our DFT code", "energy_above_hull_meV_per_atom": 65, "magnetic_order": "none"}, "notes_on_the_results": {"notes": ["Within 1.5 eV of the Fermi level the density of states, per eV and atom and averaged over about 0.1 eV, is highest (2.01) at the lower end of that range. Within 1.5 eV of the Fermi level it is lowest (0.24) at +1.05 eV."]}, "run_times": {"this_property": ["Our DFT code, r²SCAN single point with density of states (10 atoms, 256 k-points, 1,575-point k-mesh for the density of states): 25 s on 16 vCPUs (AMD EPYC)."]}}